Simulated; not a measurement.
{"property": "capture of carriers at a defect's level", "host": "α-Al₂O₃", "formula": "Al2O3", "space_group": "R-3c", "defect": "N on a site of O next to a vacancy of O", "symbol": "N_O–v_O", "level": "(+3/+2)", "method": "Every value is calculated by DFT, and not measured, in our plane-wave PAW DFT code. Each is under its method's name: the screened hybrid HSE06; DD-r²SCAN, which is r²SCAN with a share of 1/ε∞ = 0.322 of unscreened exact exchange; the middle-range hybrid HISS; or plain r²SCAN, whose gap is too narrow. The cell has 190 sites, on r²SCAN's lattice, with one mean-value k-point and smooth cutoffs centred on 510 eV (HSE06 and HISS) and 540 eV (DD-r²SCAN and r²SCAN). Each charge's start came from a search of many sites, shapes and spins in r²SCAN and HSE06, on an earlier build. HSE06 relaxed those starts. To find two states that a downhill path joins, one charge's structure is then given the other charge and relaxed. Each method relaxed both states at those spins, and followed each along the line through the minima, with closed shells kept unpolarised. Lower electronic states were searched for at both minima's structures, and not at the other points. The points take a looser SCF tolerance than the default, which moved a test's energy by under 0.2 meV. Where the carrier leaves its orbital on the defect, the difference of the two curves is extended as a straight line. Levels have Kumagai and Oba's correction (Phys. Rev. B 89, 195205), and count from that method's own band edges. The ions beyond the cell are added, as a second vibration that a point charge displaces, to the relaxation energies, Huang–Rhys factors, light, barriers and cross-sections. Cross-sections follow Alkauskas, Yan and Van de Walle (Phys. Rev. B 90, 075202), on each method's anharmonic curves. All take HSE06's electron–phonon coupling with the bands within 26 meV of the edge, uncorrected for the cell's charge, and a point charge's Sommerfeld factor at HSE06's harmonic mean mass. That analysis is by our own code. There is no spin–orbit coupling, dispersion term, vibrational entropy or narrowing of the gap by vibrations.", "lab_check": {"result": "This kind missed most of the marks that were set before it was compared with measurements. Only its levels passed. The figures are HSE06's, mostly for Si, Ge and GaN, and no gate oxide or silicon nitride was checked.", "levels": "Passed in HSE06 and DD-r²SCAN, and missed in the other two. 55 of 57 were found, and missed by 0.13 eV on average (10% of the gap), and by up to 0.67. DD-r²SCAN's missed by 0.13, HISS's by 0.18 and r²SCAN's by 0.28. Differences within a host missed by 0.14 eV, which is 90% of their mean size, though those over 0.2 eV had the right sign in 93% of pairs. The only three in oxides (Ga₂O₃ and ZnO) were all about 0.4 eV too shallow (34 to 71% of their depth). HSE06's gaps of GaN and AlN are 8% too narrow, and the other hybrids' 5 to 16% too wide. Oxides' gaps may be further off.", "relaxation_energies": "Missed. 20 were too large by 0.17 eV on average (53% of the measured mean), as an offset and not a factor, and the other hybrids' were larger still. In GaN about 0.07 eV of that comes from how the measured ones are defined. Changes within a host were good to 28%, and those over 0.1 eV had the right sign in 96% of pairs. Ten phonon energies were 37% too low, largely as they leave out the ions beyond the cell.", "light": "Missed. All 16 energies were too low, by 0.45 eV on average (17%; DD-r²SCAN's missed by 12% and HISS's by 11%) and by up to 1.3 in ZnO, though changes over 0.2 eV within a host all had the right sign. Ten widths in GaN were within 11% on average, but their order was unreliable.", "cross_sections": "Missed badly. 30 of 44 got a value. The 16 that release under three times their relaxation energy were off by a median factor of 10, and by up to 10⁵. The other 14 were off by a median factor of about 6,000, and by up to 10¹⁰ or more, nearly all too low, as were all 7 at attractive centres.", "barriers": "Missed. The cross-sections' own had a value for only 11, which missed by 0.02 eV on average, or as much as their size. Of the 16 classical barriers on the curves, 8 were under 0.1 eV, and the rest were 0.12 to 2.3 eV. So a high barrier or a small cross-section here doesn't show that the real capture is slow."}, "known_error": "A random sample, of 69 levels of 25 defects, was repeated in HSE06 in a cell about twice as large, at one k-point. In gaps over 2 eV the levels moved by 0.3% of the gap on average, the relaxation energies by 1.5% of their mean and the barriers by 5% of theirs. In narrower gaps those were 1.3%, 7% and 27%, the last mostly in a few cases. Cross-sections typically moved under twofold, but at worst by over 10⁵ (in Ge). By the later, fuller set of those repeats, about one in nine distances between the minima, and one in seven Huang–Rhys factors, moved by 10% or more. Searching 26 crossings in all coordinates changed their barriers by about 20% of their mean, and lowered 5 by over 0.1 eV. In a small cell, VASP's HSE06 repeated 172 sums of the two relaxation energies to 0.3% of their mean in the wider gaps, and to 0.5% in the narrower. In one more it ended in another electronic state, and was 55% higher. A barrier that rests on an extended curve is rough. Searching 61 defects again, with three times the random moves, found a lower state at 7 of their 183 stable charges (4%).", "definitions": "Q is the mass-weighted distance along the straight line from the higher charge's minimum (x = 0) to the lower's (x = 1). A charge's relaxation energy is its energy at the other's structure above its own minimum. Its phonon energy is from the cell's curvature along Q about that minimum, and its Huang–Rhys factor counts the phonons in its relaxation. A barrier on the curves is the least classical energy at which the two states meet, with the carrier at its band's edge. Tunnelling or a crossing off the line can make a real activation energy far lower, and a repulsive centre's field adds to it. Marcus's is (released − λ)²/4λ, for the mean relaxation energy λ, where the two are within twofold. A capture is inverted if it releases more than the final charge's relaxation energy. Light's energies are vertical ones, between the level and that band's edge. They're given where they lie in the gap and both charges keep the carrier on the defect, and don't show that it glows. A width is at half height, for a Gaussian. It takes one vibration along the line for all those in the cell, and so is narrower than they would give wherever soft and stiff ones both take part. A cross-section is for direct capture by many phonons alone, into one final structure, and is the coefficient over √(3kT/m), with the density-of-states mass. It leaves out capture through excited or hydrogen-like states, other vibrations, Auger capture and light, so a real one can be far larger. The carrier is taken to be in its band, though many oxides trap holes by themselves. A host's atom between the sites, with an empty site beside it, has sometimes just swung aside by about 1 Å, with its bonds whole. A small v is a vacancy.", "notes_with_values_in_HSE06_unless_they_name_another_method": ["Some of these results are doubtful; see the notes after them."], "band_gap_eV": {"HSE06": 8.11, "DD-r²SCAN": 10.15, "HISS": 9.45, "r²SCAN": 7.15}, "level_above_valence_band_eV": {"HSE06": 0.83, "DD-r²SCAN": 1.6, "HISS": 1.33, "r²SCAN": -0.17}, "distance_between_the_minima_u½Å": {"HSE06": 4.03, "DD-r²SCAN": 4.03, "HISS": 4.09, "r²SCAN": 3.87}, "longest_move_of_an_atom_Å": {"HSE06": 0.65, "DD-r²SCAN": 0.65, "HISS": 0.65, "r²SCAN": 0.63}, "part_of_each_relaxation_energy_from_ions_beyond_the_cell_eV": 0.39, "states": [{"charge": 3, "net_spin_μB": 0, "structure_in_HSE06": "One N lies 0.81 Å from a 4-fold site of O, with 1 O at 1.57 Å and 3 Al at 1.80 to 2.22 Å. A 4-fold site of O is empty, 2.11 Å from the N.", "relaxation_is_a_rough_one_from_an_extended_curve_in": "r²SCAN", "relaxation_energy_eV": {"HSE06": 2.11, "DD-r²SCAN": 2.39, "HISS": 2.52, "r²SCAN": 1.44}, "phonon_energy_meV": {"HSE06": 65, "DD-r²SCAN": 66, "HISS": 70, "r²SCAN": 56}, "Huang_Rhys_factor": {"HSE06": 30.0, "DD-r²SCAN": 34.0, "HISS": 34.0, "r²SCAN": 22.0}}, {"charge": 2, "net_spin_μB": 1, "structure_in_HSE06": "One N lies on a 4-fold site of O, with 4 Al at 1.86 to 2.21 Å. A 4-fold site of O is empty, 2.44 Å from the N.", "relaxation_energy_eV": {"HSE06": 4.47, "DD-r²SCAN": 4.87, "HISS": 4.81, "r²SCAN": 4.46}, "phonon_energy_meV": {"HSE06": 49, "DD-r²SCAN": 51, "HISS": 51, "r²SCAN": 48}, "Huang_Rhys_factor": {"HSE06": 87.0, "DD-r²SCAN": 92.0, "HISS": 90.0, "r²SCAN": 88.0}}], "electron_capture": {"reaction": "N_O–v_O(+3) + e⁻ → N_O–v_O(+2)", "centre": "attractive", "energy_released_eV": {"HSE06": 7.29, "DD-r²SCAN": 8.55, "HISS": 8.12, "r²SCAN": 7.32}, "barrier_rests_on_an_extended_curve_in": "HSE06, DD-r²SCAN, HISS and r²SCAN", "barrier_on_the_curves_eV": {"HSE06": "0.4 to 1.0, by where the extension begins", "DD-r²SCAN": "0.8 to 1.6, by where the extension begins", "HISS": "0.5 to 1.1, by where the extension begins", "r²SCAN": "0.6 to 1.4, by where the extension begins"}, "Marcus's_barrier_eV": {"HISS": 1.36}, "emitted_light_eV": {"HSE06": 2.81, "DD-r²SCAN": 3.68, "HISS": 3.31, "r²SCAN": 2.86}, "no_cross_section": "No usable electron–phonon coupling was obtained."}, "hole_capture": {"reaction": "N_O–v_O(+2) + h⁺ → N_O–v_O(+3)", "centre": "repulsive", "energy_released_eV": {"HSE06": 0.83, "DD-r²SCAN": 1.6, "HISS": 1.33, "r²SCAN": -0.17}, "Marcus's_barrier_eV": {"HISS": 0.37}, "absorbed_light_that_frees_the_carrier_eV": {"HSE06": 5.3, "DD-r²SCAN": 6.47, "HISS": 6.14, "r²SCAN": 4.29}, "no_cross_section": "No usable electron–phonon coupling was obtained."}, "agreement_between_methods": {"the_level_lies": {"in the gap's lower half": "HSE06, DD-r²SCAN and HISS", "outside the gap": "r²SCAN"}, "the_electron's_capture_is": {"inverted": "HSE06, DD-r²SCAN, HISS and r²SCAN"}, "the_hole's_capture_is": {"not inverted": "HSE06, DD-r²SCAN, HISS and r²SCAN"}, "range_of_λ_among_the_hybrids_as_percent_of_its_mean": 10}, "atoms_in_HSE06": {"orbital_that_takes_the_carrier": "By Löwdin's projections at x = 0.5 and one k-point, which can make like atoms differ, it has 60% on N1 (mostly p) and 23% on O1 (mostly p), and 1% on the half of the atoms that is furthest from the defect.", "bonds_and_near_distances_that_change_most_Å_from_+3_to_+2": ["O1–N1 1.566 → 2.575", "Al6–N1 2.924 → 2.210", "Al3–O1 2.373 → 1.960", "Al5–N1 2.224 → 2.002", "Al3–Al1 3.067 → 2.860", "Al1–O1 2.148 → 1.956", "Al7–O1 2.106 → 1.944", "Al1–Al2 3.341 → 3.203", "Al3–Al2 3.856 → 3.969"], "shortest_distances_between_a_vacancy's_neighbours_Å": ["Al–Al 3.07 → 2.86 (2.65 in the perfect crystal)", "Al–Al 3.06 → 3.13 (2.79 in the perfect crystal)", "Al–Al 3.34 → 3.20 (2.79 in the perfect crystal)", "Al–Al 3.69 → 3.73 (3.22 in the perfect crystal)", "Al–Al 3.86 → 3.97 (3.50 in the perfect crystal)", "Al–Al 3.98 → 3.93 (3.50 in the perfect crystal)"], "columns": "atom | place at x = 0, in Å from the defect's middle | move to x = 1, in Å | moments at x = 0 and 1, in μB | Bader charges likewise", "nearest_atoms": ["N1 | 0.78 -0.05 0.71 | -0.14 0.29 0.56 | 0.00 0.71 | -1.37 -1.72", "O1 | 1.42 -0.89 -0.44 | -0.08 -0.31 -0.29 | 0.00 0.03 | -1.18 -1.71", "Al1 | -0.18 -1.57 0.82 | 0.18 0.17 -0.14 | 0.00 0.02 | 2.56 2.56", "Al2 | 0.09 1.70 0.18 | -0.06 0.08 0.10 | 0.00 0.02 | 2.55 2.55", "Al3 | -0.09 -1.30 -2.23 | 0.10 -0.04 0.06 | 0.00 0.00 | 2.57 2.57", "Al4 | -2.70 0.20 -1.71 | 0.02 -0.01 0.00 | 0.00 0.00 | 2.57 2.56", "Al5 | 2.37 0.12 2.25 | -0.03 0.03 0.07 | 0.00 0.03 | 2.57 2.58", "O2 | -0.76 -2.31 -0.74 | -0.03 -0.07 0.00 | 0.00 0.00 | -1.73 -1.73", "Al6 | -0.11 1.65 2.92 | 0.07 -0.03 -0.05 | 0.00 0.03 | 2.57 2.58", "Al7 | 2.41 -2.63 0.22 | -0.05 0.01 -0.09 | 0.00 0.00 | 2.59 2.59"]}, "curves_in_HSE06": {"columns": "x | Q in u½Å | the cell's energy in eV above its own minimum, of N_O–v_O(+3) | of N_O–v_O(+2). Brackets mark a point that the curve leaves out, as one charge's electrons are changing their state there or before it, and a dash one that wasn't obtained.", "points": ["-0.41 | -1.66 | 2.669 | (7.115)", "-0.33 | -1.33 | 1.455 | (5.821)", "-0.24 | -0.96 | 0.632 | (4.916)", "-0.17 | -0.69 | 0.286 | (4.515)", "0.00 | 0.00 | 0.000 | (4.080)", "0.17 | 0.67 | 0.155 | 3.148", "0.33 | 1.34 | 0.477 | 1.933", "0.50 | 2.01 | 0.834 | 1.073", "0.67 | 2.69 | 1.161 | 0.483", "0.83 | 3.36 | 1.442 | 0.124", "1.00 | 4.03 | 1.713 | 0.000", "1.18 | 4.75 | 2.083 | 0.154", "1.35 | 5.43 | (2.632) | 0.620", "1.51 | 6.10 | (3.461) | 1.433", "1.67 | 6.74 | (4.656) | 2.649"]}, "host_crystal": {"primitive_cell_Å": ["-4.7596 0.0000 0.0000", "2.3798 -4.1219 0.0000", "-2.3798 1.3740 4.3321"], "supercell_matrix": [[-2, -3, -1], [0, 2, -1], [3, 0, -1]], "nearest_image_Å": 12.7, "means_over_directions_in_r²SCAN": {"optical_permittivity": 3.1, "static_permittivity": 10.1, "mean_longitudinal_optical_phonon_meV": 108}, "masses_of_one_band_and_valley_in_HSE06": {"electron": {"density_of_states": 0.38, "harmonic_mean": 0.38}, "hole": {"density_of_states": 2.1, "harmonic_mean": 0.9}}}, "notes_on_the_results": {"notes_with_values_in_HSE06_unless_they_name_another_method": ["This N_O–v_O(+3) lies 0.21 eV above the lowest that was found at that charge, and so is metastable. The level between the two charges' lowest states is at 1.04 eV from the valence band's edge.", "At the other charge's structure N_O–v_O(+3) has a lower electronic state than the one whose values are given: by 0.24 eV in HSE06 (net spin 2 μB), 0.41 eV in DD-r²SCAN (net spin 2 μB) and 0.30 eV in HISS (net spin 2 μB).", "In HSE06, DD-r²SCAN, HISS and r²SCAN the carrier changes its orbital on the defect between the minima. The curves keep to one orbital, so barriers beyond that change are less sure.", "In HSE06, DD-r²SCAN, HISS and r²SCAN an atom moves by over 0.6 Å, so one straight vibration describes the change only roughly.", "In r²SCAN the level lies outside the gap, so one of the two charges would give up its carrier to a band."]}, "run_times": ["HSE06 relaxation and search for lower electronic states in our DFT code, 4 runs (189 atoms): 17 to 40 s each on one H100.", "HSE06 in our DFT code: both charges' relaxations, the points of both curves, and the searches for lower electronic states (189 atoms): 194 s on one H100.", "HSE06 relaxation of the perfect supercell, and band edges in the primitive cell, in our DFT code (190 atoms): 22 s on one H200.", "HSE06 electron–phonon couplings with the band edges in our DFT code (189 atoms): 62 s on one H100.", "DD-r²SCAN in our DFT code: both charges' relaxations, the points of both curves, and the searches for lower electronic states (189 atoms): 233 s on one H100.", "DD-r²SCAN relaxation of the perfect supercell, and band edges in the primitive cell, in our DFT code (190 atoms): 14 s on one H200.", "HISS in our DFT code: both charges' relaxations, the points of both curves, and the searches for lower electronic states (189 atoms): 342 s on one H100.", "HISS relaxation of the perfect supercell, and band edges in the primitive cell, in our DFT code (190 atoms): 28 s on one H200.", "r²SCAN in our DFT code: both charges' relaxations, the points of both curves, and the searches for lower electronic states (189 atoms): 780 s on 32 vCPUs (AMD EPYC 9755).", "r²SCAN relaxation of the perfect supercell, and band edges in the primitive cell, in our DFT code (190 atoms): 12 s on 32 vCPUs (AMD EPYC)."]}